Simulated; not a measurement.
{"formula": "Th(CO3)2", "space_group": "C2/c", "property": "spin–orbit splittings at the band edges", "method": {"name": "r²SCAN with spin–orbit coupling", "program": "dft", "known_error": "In our tests on 11 semiconductors with no atom heavier than tellurium, r²SCAN's split-off energies were typically 5% under the measured ones (in Carrier and Wei, arXiv:cond-mat/0403409), while its gaps are usually too narrow, and its spin splittings have had only one test against measurement (Sakano et al., arXiv:1205.3005)."}, "notes": ["The bands, and so the gap, were made self-consistent with spin–orbit coupling, with no atom moved.", "The crystal has an inversion, which with time reversal keeps every level twofold, so no band's spins are split.", "Coordinates of k are in the reciprocal axes of the conventional cell.", "The remaining notes are on the crystal's structure and ground state.", "The gap in r²SCAN is typically 20 to 30% too narrow, by our tests."], "structure": {"cell": {"a": 10.187, "b": 7.463, "c": 6.897, "beta": 125.74}, "sites": [["Th", "4e", 0, 0.1852, 0.25], ["C", "8f", 0.2239, 0.4444, 0.1364], ["O", "8f", 0.1144, 0.3324, 0.0738], ["O", "8f", 0.1279, 0.0742, 0.6778], ["O", "8f", 0.199, 0.4117, 0.5143]], "relaxed_in": "r²SCAN", "starting_structure": "a guess, made by putting other elements into another crystal's structure, and relaxing or resizing it with learned potentials"}, "values": {"r²SCAN_gap_without_the_coupling_eV": 5.0, "r²SCAN_gap_with_the_coupling_eV": 5.0, "valence_top_at": "near k = (0.75, 0, −0.46)", "conduction_bottom_at": "near k = (0.03, 0.75, −0.03)", "valence_spin_splitting_meV": 0, "valence_spin_splitting_coefficient_α_eV_Å": 0, "conduction_spin_splitting_meV": 0, "conduction_spin_splitting_coefficient_α_eV_Å": 0}, "ground_state": {"method": "r²SCAN", "program": "dft", "energy_above_hull_meV_per_atom": 0, "magnetic_order": "none"}, "notes_on_the_results": {"notes": ["Without the coupling, neither edge is a threefold level that lies clear of the other bands, so no split-off energy is given."]}, "run_times": {"this_property": ["r²SCAN+SOC single point with band energies (18 atoms, 45 k-points, with a search for the band edges over many further k-points): 16 s on 16 vCPUs (AMD EPYC)."]}}